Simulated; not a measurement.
{"formula": "SrFeTeO6", "space_group": "C2", "property": "surface energy and band edges", "of": {"face": "(1 1 0)", "terminations": ["half a plane of SrO2, with Fe at 1.51 Å beneath it as cut", "half a plane of SrO2, with Te at 1.46 Å beneath it as cut"]}, "method": {"name": "r²SCAN on a slab", "program": "dft"}, "notes": ["The cut leaves half of one plane on each side, and a face that ends in a whole plane can have very different values.", "The slab's two sides differ, so its energy and stress are their means, and any pair of numbers is in the order of the terminations.", "The slab is bare and stoichiometric. A learned potential (PET-OMat) chose its cut.", "The values leave out spin–orbit coupling.", "The remaining notes are on the crystal's structure and ground state.", "r²SCAN can choose the wrong magnetic order, or give one to a crystal that really has none."], "caution": "Some of these results are doubtful; see the notes after them.", "structure": {"cell": {"a": 5.256, "b": 8.669, "c": 5.403, "beta": 91.94}, "sites": [["Sr", "2a", 0, 0, 0], ["Fe", "2b", 0, 0.6732, 0.5], ["Te", "2b", 0, 0.3341, 0.5], ["O", "4c", 0.1165, 0.5109, 0.6976], ["O", "4c", 0.1808, 0.1992, 0.7161], ["O", "4c", 0.1906, 0.8176, 0.6874]], "relaxed_in": "r²SCAN", "starting_structure": "a calculated one from the Open Quantum Materials Database", "slab": {"atoms": 108, "thickness_A": 27.0, "surface_cell": {"a": 5.07, "b": 10.81, "gamma": 91.0}}}, "values": {"mean_surface_energy_J_per_m2": null, "ionisation_energy_eV": null, "electron_affinity_eV": null}, "ground_state": {"method": "r²SCAN", "program": "dft", "energy_above_hull_meV_per_atom": 0, "magnetic_order": "antiferromagnetic"}, "notes_on_the_results": {"notes": ["As cut, the slab has an electric field inside, from a polar cut or from charge that passes between its sides, and it wasn't relaxed. Another termination of this face needn't have one. Such a field tilts a slab's levels, and makes its energy depend on its thickness. So its figures are unreliable, and none is given as a value.", "The cut breaks 7.3 Sr–O (2.52 to 2.55 Å), 3.7 Fe–O (1.88 to 2.09 Å) and 3.7 Te–O (1.89 to 1.95 Å) bonds per nm², for the two new faces together.", "In r²SCAN+U (U = 2.5 eV on Fe) the crystal has a gap of 0.49 eV. Here it's relaxed and cut without the U, which our slabs keep only for closed shells, or for magnets with a clear gap. The slab's d or f electrons may still have settled in other orbitals than the crystal's, which isn't checked directly.", "The remaining notes are on the crystal's structure and ground state.", "Without a U, the gap in r²SCAN of a compound with moments on an open d shell can be several times too narrow."], "on_the_method": {"known_error": "None applies, since it gives no value."}}, "run_times": {"this_property": ["The learned potential PET-OMat, first guess at the structure, which DFT may not use (18 atoms): 10 s on 4 vCPUs (AMD EPYC).", "The learned potential PET-OMat, screening and relaxations of candidate slabs, 6 runs: from 86 s (at most 96 atoms, 1 face) to 9.0 min (at most 96 atoms, 13 faces) on 16 vCPUs (AMD EPYC), summing to 23 min.", "r²SCAN single point, 36 runs (spin-polarised): from 23 s (18 atoms, 144 k-points) to 45 min (108 atoms, 48 k-points, cell with vacuum) on 16 vCPUs, summing to 3.6 h.", "r²SCAN single point, 2 runs (18 atoms, 120 k-points, spin-polarised): 55 to 73 s each on 4 vCPUs (Intel Xeon 6975P-C).", "r²SCAN single point, 2 runs (spin-polarised): 3 s (18 atoms, 120 k-points) and 6 s (72 atoms, 12 k-points, cell with vacuum) on one H100 GPU.", "r²SCAN relaxation in a fixed cell, 9 runs (spin-polarised, cell with vacuum): from 82 s (72 atoms, 9 k-points, 5 steps) to 6.8 min (54 atoms, 56 k-points, 8 steps) on 16 vCPUs (AMD EPYC), summing to 41 min.", "r²SCAN single point with band energies, 4 runs (spin-polarised): from 19 s (18 atoms, 72 k-points, bands at 1 k-point) to 6.4 min (108 atoms, 12 k-points, bands at 17 k-points, cell with vacuum) on 16 vCPUs, summing to 18 min.", "r²SCAN single point with band energies (18 atoms, 32 k-points, bands at 1 k-point, spin-polarised): 23 s on 4 vCPUs (Intel Xeon).", "HSE06 single point with band energies (18 atoms, 32 k-points, bands at 3 k-points, spin-polarised): 63 s on 16 vCPUs (Intel Xeon).", "HSE06 single point, 3 runs (72 atoms, spin-polarised, cell with vacuum): from 4.1 min (4 k-points) to 16 min (6 k-points) on 16 vCPUs, summing to 27 min.", "HSE06 single point (36 atoms, 16 k-points, spin-polarised, cell with vacuum): 2.4 h on 16 vCPUs (AMD EPYC).", "Together these used 126 vCPU-hours and 9 s of an H100.", "These runs were for 9 cuts of its faces together."]}}